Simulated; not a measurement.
{"formula": "Ba2HfTiO6", "space_group": "P4mm", "property": "point defect", "of": {"defect": "Nb on Ti's site"}, "method": {"name": "DD-RSH-CAM supercell at one k-point, with the atoms held where r²SCAN left them after a search in PBEsol, and corrected for its size", "program": "Our DFT code for the hybrid's energies, with VASP 6.6.1 for the search and the defect's orbitals, our DFT code for the band gap and the permittivities, and pydefect 0.10.1 for the correction", "known_error": "Seventeen donors' levels were 0.19 eV from measured ones on average, but the six deeper than 0.1 eV were 0.4 off and the worst 1.7. Those checks against measurement, and any on this hybrid's levels in the notes, took its energies from VASP, and weren't repeated with our DFT code's, which are used here."}, "notes": ["Charges from +1 to −1 were calculated, in a supercell of 80 atoms whose images lie 11.5 Å apart. There, at one mean-value k-point, away from Γ, VASP relaxed ten defect structures with PBEsol, and then, with r²SCAN, the best at each charge that the defect held. A relaxation stops, often at its first step in the second functional, once it is predicted to gain under 4 meV more in the first or 8 meV in the second, and that gain is counted. One that runs out of steps may have up to 50 meV left. The size correction (after Kumagai and Oba) uses a static permittivity of 24 to 56 by axis.", "Only the nearest neighbours are listed, so longer bonds may be left out.", "The remaining notes are on the crystal's structure and ground state.", "The gap in r²SCAN is typically 20 to 30% too narrow, by our tests."], "caution": "Some of these results are doubtful; see the notes after them.", "structure": {"cell": {"a": 5.75, "c": 4.173}, "sites": [["Ba", "2c", 0.5, 0, 0], ["Hf", "1a", 0, 0, 0.4912], ["Ti", "1b", 0.5, 0.5, 0.529], ["O", "1a", 0, 0, 0.9874], ["O", "1b", 0.5, 0.5, 0.9613], ["O", "4d", 0.257, 0.257, 0.4826]], "relaxed_in": "r²SCAN", "starting_structure": "a calculated one, made by putting other elements into a structure from the Materials Project or the Crystallography Open Database and relaxing it with the learned potential PET-OMat"}, "values": {"host_band_gap_eV": 5.23, "stable_charges": [1, 0], "further_charges_may_be_stable": true, "transition_levels": [{"charges": "+1/0", "above_valence_band_eV": 4.1, "below_conduction_band_eV": 1.13}]}, "ground_state": {"method": "r²SCAN", "program": "our DFT code", "energy_above_hull_meV_per_atom": 2, "magnetic_order": "none"}, "notes_on_the_results": {"notes": ["VASP then ran DD-RSH-CAM on two of the defect's structures and on the perfect cell, with the atoms held. Those are the states that were stable in r²SCAN or might become so, with any other spin that lay lowest in PBEsol but that neither of the two could hold, and the hybrid hasn't tested any other charge. The valence-band top is the perfect cell's highest level, moved by r²SCAN's step from its k-point to the true top, and the gap of 5.2 eV is DD-RSH-CAM's by our DFT code. These values leave out spin–orbit coupling, which hardly changes the ground state's gap. DD-RSH-CAM's share of exact exchange falls from 100% at short range to 21% at long range, which is the inverse of the crystal's electronic permittivity, and is half way between at 0.3 Å. Where a band edge is made of d levels whose shell isn't full, DD-RSH-CAM's gap can be far too wide: by 1 to 3 eV in the monoxides from MnO to NiO (Liu et al., 2020, J. Phys.: Condens. Matter 32, 015502). In our tests it is 0.7 eV too wide in TiO₂, whose shell is empty, and in LiCoO₂, whose cobalt has no moment, it is 6.5 eV where HSE06 gives 4.2. Our DFT code then ran each of VASP's DD-RSH-CAM supercells again, with its own PAW files, starting from VASP's spins, and sought no other spin. The hybrid's energies and forces, the potentials for its size corrections and the perfect cell's levels are all our DFT code's. VASP's runs give only the shapes and heights of the defect's orbitals, which decide whether a state counts, and the atoms' shares of the spin.", "As the Fermi level rises through the gap, the defect's charge goes from +1 to 0. (+1/0) lies 4.10 eV above the valence-band top and 1.13 eV below the conduction-band bottom. No negative state was found to be stable in the gap (but no starting structure put a second electron into the first one's distortion).", "Counting from the valence-band top, the study from r²SCAN's energies, in HSE06's gap of 4.1 eV, has (+1/0) at 3.54 eV. That puts (+1/0) 0.52 eV below HSE06's conduction-band bottom. That study's energy at a charge of 0 isn't plain r²SCAN's, whose self-interaction tends to spread a carrier. The trapped electron's energy is taken from its orbital, as calculated in the same structure without that carrier. That study's figures are by VASP.", "At a charge of +1, it has 6 O at 1.90 to 2.24 Å, where Ti had 6 O at 1.80 to 2.37 Å. At a charge of 0, with one unpaired electron and 93% of the atoms' spin on one Ti, it has 6 O at 1.97 to 2.04 Å, where Ti had 5 O at 1.80 to 1.99 Å.", "At a charge of 0, DD-RSH-CAM leaves a force of 2.1 eV/Å, net of any in the perfect cell, on an atom, so that state might gain up to some tenths of an eV by relaxing. With self-interaction taken out, the study in r²SCAN traps an electron 0.52 eV from the conduction-band bottom, at a charge of 0. Methods can differ by half an eV or more on such a carrier, even on one structure.", "Where Nb has a partly filled d or f shell, its levels are less sure, since its structures and spins come from semilocal functionals, and a hybrid too can misplace such a shell. At a charge of −1 the extra electrons spread widely from each of the search's usual starting structures that settled in PBEsol, whose conduction band lies too low. So four distorted starting structures were relaxed again at a k-point where that band lies 0.32 eV higher. None gave a settled structure with those electrons localised in the gap. A DX centre isn't ruled out."]}, "run_times": {"this_property": ["Our DFT code, r²SCAN DFPT permittivity and Born charges with their ground state (10 atoms, 175 k-points, further k-points of its own for the field's response): 14 s on 16 vCPUs (AMD EPYC).", "Our DFT code, RPA@r²SCAN dielectric matrix at one q-point with its ground state (10 atoms, 4 k-points, 1,238 empty bands, 150 eV screening cutoff): 19 s on 16 vCPUs (Intel Xeon).", "Our DFT code, DD-RSH-CAM single point (10 atoms, 64 k-points): 18 s on 16 vCPUs (AMD EPYC).", "Our DFT code, DD-RSH-CAM's screened stand-in single point with band energies (10 atoms, 64 k-points, bands at 1 k-point): 32 s on 16 vCPUs (AMD EPYC).", "Our DFT code, r²SCAN single point (10 atoms, 72 k-points): 6 s on 4 vCPUs (AMD EPYC 9R45).", "Our DFT code, HSE06 single point with band energies (10 atoms, 64 k-points, bands at 1 k-point): 40 s on 16 vCPUs (AMD EPYC).", "Our DFT code, r²SCAN single point with band energies (10 atoms, 175 k-points, bands at 4 k-points): 6 s on 4 vCPUs (AMD EPYC 9R45).", "Our DFT code, r²SCAN DFPT Γ-point phonons, permittivity and Born charges with their ground state (10 atoms, 175 k-points, further k-points of its own for the field's response): 68 s on 4 vCPUs (AMD EPYC 9R45).", "pydefect, finite-size charge corrections, 18 runs: 2 to 4 s each on 4 vCPUs, summing to 42 s.", "Our DFT code, DD-RSH-CAM single point of a supercell, 3 runs (80 atoms, 1 k-point): from 9.1 min to 51 min (spin-polarised) on 4 vCPUs (Intel Xeon), summing to 79 min.", "Its runs, timed or not, include those on the perfect crystal, and the semilocal search for the defect's structures."]}}